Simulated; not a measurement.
{"subject": "ZnTe with Na on 3.12% of the Zn sites (5.6×10²⁰ cm⁻³)", "series": ["Dopants on 3.12% of the Zn sites of ZnTe (5.6×10²⁰ cm⁻³)", "Na on Zn in ZnTe"], "host": {"name": "ZnTe", "space_group": "F-43m", "conventional_vectors_ang": {"a": [6.081, 0.0, 0.0], "b": [0.0, 6.081, 0.0], "c": [0.0, 0.0, 6.081]}, "about": "Its lattice was relaxed beforehand in our DFT code, with r²SCAN+rVV10.", "conduction_edge_at": "Γ", "valence_edge_at": "Γ"}, "cell": {"about": "One neutral dopant in a periodic cell with the undoped lattice, so the dopants form an ordered array, all of them substitutional, with no pairs, clusters or compensating defects. It doesn't show whether so much can be dissolved, or how much of it would be active in a real sample. In particular, one neutral dopant can't form a negative DX centre by taking another's electron.", "formula": "Zn31Te32Na", "nearest_dopants_apart_ang": 12.2, "vectors_ang": [[12.163, 0.0, 0.0], [0.0, 12.163, 0.0], [0.0, 0.0, 12.163]]}, "structure": {"method": "r²SCAN in VASP 6.6.1 (our patched build), on a k-mesh of 3×3×3, through Γ, with our own optimiser. PBEsol first relaxed 6 starts with no symmetry in a cell of 64 atoms: the dopant on its site, with its neighbours moved out or in, with a bond broken in either of two ways, and shaken. r²SCAN then relaxed the lowest few there, each with the symmetry that it nearly had, and the best once more with no symmetry and a bond stretched. A form with less symmetry is taken only if it's lower by about 0.03 eV. In r²SCAN, a dopant whose valence differs from the replaced atom's began with a moment, and unless one is given lost it, or was lower without it. A hybrid's own relaxation, which wasn't run, might trap a carrier that this leaves free.", "site": "Zn site, beside 4 Te", "point_group": "-43m", "keeps_the_site's_symmetry": true, "dopant's_move_ang": 0.0, "bonds_ang": ["Te 2.840", "Te 2.840", "Te 2.840", "Te 2.840"], "the_replaced_atom's_bonds_ang": ["Te 2.633", "Te 2.633", "Te 2.633", "Te 2.633"], "atoms_near_the_dopant_ang": ["Na 0.000 0.000 0.000", "Te 1.640 1.640 1.640", "Te 1.640 -1.640 -1.640", "Te -1.640 1.640 -1.640", "Te -1.640 -1.640 1.640"]}, "lattice_strain": {"method": "r²SCAN in VASP 6.6.1 (our patched build): the doped cell's stress, less the undoped cell's and corrected for the plane waves' cutoff and the forces left on its atoms, over the host's stiffness. This is the strain that would free the cell, to first order, averaged over the dopant's orientations. It includes the free carriers' own effect. The bands below are at the undoped lattice, and the gap's further change is the undoped host's under this strain, in r²SCAN.", "known_error": "Against measured lattices, for 17 dopants in Si, Ge, diamond, GaAs, GaSb and two oxides, the median error in the strain over the dopants' density was 0.25 Å³, or 9%, with every sign right, which passed our check. In those oxides, Nb's in SrTiO₃ was 1% too large, and Sn's in In₂O₃ 37% too small. It has no layered host.", "mean_linear_strain_percent": 0.273, "linear_strain_over_the_dopants'_density_ang3": 4.91, "gap's_further_change_eV": -0.042}, "bands": {"method": "Each method is a self-consistent run in VASP 6.6.1 (our patched build) on the structure above, with a Gaussian smearing of 0.08 eV and no spin–orbit coupling. Our own script unfolds its orbitals by projecting them on the host's Bloch states. A doped cell's band edge is where most of the weight of the host's edge state has gone, so the dopant's own states may lie in the gap beyond it. Where the dopant splits degenerate states, an edge or valley is the mean of those that fold onto one k-point of the cell. Changes are from the same cell with no dopant, and an edge's own shift is against the mean potential at the cores of the host's atoms beyond the dopant's neighbours. A share on an atom is that of the weight within all the atoms' spheres. Carriers count as free where over half of their orbital (or 35%, if that gives a whole number of them) lies on the host's few states nearest the edge, or nearly all on its nearest dozen, and the edge itself holds some. Two filled orbitals that share one such state evenly count as one. The plane waves reach 430 eV, with the PAW files Na_pv, Te_GW and Zn_GW. The undoped host's Fermi surface for that many carriers comes from fine k-meshes of its primitive cell, in the same method, at 0 K, and gives the rigid bands' values. The unfolded band's shift and slope at 4 pairs of k-points then give the values with the dopant, and those with the same carriers in a uniform background in its place. Those points lie away from the array's Bragg planes, on HSE06's surface for the nearest of 0.5, 1, 2 or 3 carriers in the cell. An ordered array also slows an orbital just by mixing in the host's states that it folds nearby, as a random alloy wouldn't. So the slope is divided by that which the same mixture of up to 14 of the nearest would have in the rigid bands. The Fermi level and the edges keep the array's repulsion between those states, except among nearly level ones, whose mean is taken. The optical mass is ne²/ε₀ωp², with ωp unscreened, so a measured plasma edge lies lower by about √ε∞. It has no enhancement by phonons. None of these functionals has the carriers' dynamical screening, which narrows a real doped crystal's gap, and only the hybrid has part of their exchange. The absorption edge is the lowest vertical transition that the carriers don't block, whether or not it's allowed, with no excitons or band tails. The band that holds no carriers is taken to shift as its edge does. The array folds host states near the valence edge onto each other, and the dopant's self-consistent potential mixes them. The scattering potential is the root-mean-square matrix element between those that first become nearly level, about 0.21 eV from the edge and 0.52 Å⁻¹ apart, times the cell's volume. Where a second band is nearly level at the same wavevector, the mean includes the element with it too, which may be zero by symmetry. In the Born approximation the rate of scattering between them goes as its square. It isn't a mobility, and says nothing of scattering between other states. It's left out where the dopant mixes them strongly with further levels.", "known_error": "The masses missed our check against measured plasma energies: for 10 pairs of host and dopant, HSE06's median error was 32%, and the meta-GGAs' 19 to 34%. In HSE06, Mo in In₂O₃ got no mass, and counts as a miss. P in Ge was within 1%, Sn in In₂O₃ about 10% too light, C in GaAs 45% too heavy, and Nb in SrTiO₃ 65% too light. Two labs' masses for Al in ZnO themselves differ by a factor of 1.8. The rise of the absorption edge, or of the Fermi level over the valence edge, missed our check: for 10 donors in oxides and GaN, HSE06's was always above the measured one, by a median of 0.24 eV, or 82%, and the meta-GGAs' by 0.23 to 0.29 eV. It had the right order in 39 of the 41 pairs of one lab's samples that differ by over 0.05 eV. The gap's narrowing by carriers missed our check: for Si in β-Ga₂O₃ and Zn in GaAs, HSE06 gave only about 12% of that inferred from measurements, and the meta-GGAs about 5%. In our tests on F in ZnO and Al in Si, a cutoff of 620 eV with finer grids moved the meta-GGAs' change of gap, Fermi level and mass by at most 1%. For Al in 54 atoms of Si, a finer k-mesh moved HSE06's by 3%, 1% and under 1%. The array's shape matters. For 147 dopants in two shapes of cell, scaled to one concentration, r²SCAN's change of gap differed by a median of 0.012 eV (28% of it), and for one in ten by over 0.04 eV, or more than its own size. Between two shapes of cell, for 120 donors and acceptors in r²SCAN, the dopant's effect on the Fermi level differed by a median of 0.006 eV (2% of its depth), and for one in ten by over 0.04 eV (9%). Its effect on the mass differed by under 4% of the mass for nine in ten. ", "r²SCAN, a meta-GGA": {"k_mesh": "5×5×5, through Γ", "spin": "It was started with a moment, and lost it.", "outcome": "Each dopant gives 1 free hole to the host's valence band, or 5.6×10²⁰ cm⁻³.", "undoped_gap_eV": 1.862, "gap_change_eV": -0.008, "conduction_edge": {"shift_eV": 0.06, "weight_kept_percent": 92, "on_the_dopant_percent": 0.0}, "valence_edge": {"shift_eV": 0.068, "weight_kept_percent": 95, "on_the_dopant_percent": 0.1}, "next_valleys": [{"band": "conduction", "at": "L", "from_the_edge_when_undoped_eV": 0.355, "change_eV": 0.005}], "free_holes": {"with_the_dopant": {"fermi_level_below_the_valence_edge_eV": 0.143, "fermi_level_below_the_conduction_edge_eV": 1.997, "absorption_edge's_rise_eV": 0.256, "optical_mass_in_electron_masses": 0.562, "unscreened_plasma_energy_eV": 1.17}, "undoped_in_a_uniform_background": {"gap_change_eV": 0.01, "fermi_level_below_the_valence_edge_eV": 0.16, "absorption_edge's_rise_eV": 0.291, "optical_mass_in_electron_masses": 0.515, "unscreened_plasma_energy_eV": 1.22}, "undoped_with_rigid_bands": {"fermi_level_below_the_valence_edge_eV": 0.16, "absorption_edge's_rise_eV": 0.281, "optical_mass_in_electron_masses": 0.513, "unscreened_plasma_energy_eV": 1.22, "states_at_the_fermi_level_per_eV_cm3": 5.3e+21}, "rigid_bands'_change_with_spin_orbit_coupling": {"fermi_level's_depth_eV": 0.132, "optical_mass_percent": 14}}, "band_at_the_fermi_surface": {"slope_over_the_undoped_band's": 0.91, "at_each_pair_of_k_points": [0.92, 0.91, 0.91, 0.91], "with_only_the_seven_nearest_put_down_to_the_array": 0.89, "with_the_array's_own_slowing": 0.86, "weight_kept_percent": 88, "on_the_dopant_percent": 0.2, "on_the_replaced_atom_when_undoped_percent": 0.5}, "scattering_potential_for_holes_eV_ang3": 63.0}, "TASK, a meta-GGA made for band gaps": {"k_mesh": "5×5×5, through Γ", "spin": "It was started with a moment, and lost it.", "outcome": "Each dopant gives 1 free hole to the host's valence band, or 5.6×10²⁰ cm⁻³.", "undoped_gap_eV": 2.639, "gap_change_eV": -0.024, "conduction_edge": {"shift_eV": 0.037, "weight_kept_percent": 89, "on_the_dopant_percent": 0.0}, "valence_edge": {"shift_eV": 0.061, "weight_kept_percent": 95, "on_the_dopant_percent": 0.1}, "next_valleys": [{"band": "conduction", "at": "L", "from_the_edge_when_undoped_eV": 0.259, "change_eV": 0.016}], "free_holes": {"with_the_dopant": {"fermi_level_below_the_valence_edge_eV": 0.146, "fermi_level_below_the_conduction_edge_eV": 2.761, "absorption_edge's_rise_eV": 0.233, "optical_mass_in_electron_masses": 0.562, "unscreened_plasma_energy_eV": 1.17}, "undoped_in_a_uniform_background": {"gap_change_eV": 0.012, "fermi_level_below_the_valence_edge_eV": 0.164, "absorption_edge's_rise_eV": 0.287, "optical_mass_in_electron_masses": 0.511, "unscreened_plasma_energy_eV": 1.22}, "undoped_with_rigid_bands": {"fermi_level_below_the_valence_edge_eV": 0.164, "absorption_edge's_rise_eV": 0.276, "optical_mass_in_electron_masses": 0.509, "unscreened_plasma_energy_eV": 1.23, "states_at_the_fermi_level_per_eV_cm3": 5.1e+21}}, "band_at_the_fermi_surface": {"slope_over_the_undoped_band's": 0.91, "at_each_pair_of_k_points": [0.92, 0.9, 0.9, 0.9], "with_only_the_seven_nearest_put_down_to_the_array": 0.88, "with_the_array's_own_slowing": 0.85, "weight_kept_percent": 88, "on_the_dopant_percent": 0.1, "on_the_replaced_atom_when_undoped_percent": 0.5}, "scattering_potential_for_holes_eV_ang3": 64.0}, "LAK, a meta-GGA made for gaps and bonding": {"k_mesh": "5×5×5, through Γ", "spin": "It was started with a moment, and lost it.", "outcome": "Each dopant gives 1 free hole to the host's valence band, or 5.6×10²⁰ cm⁻³.", "undoped_gap_eV": 2.136, "gap_change_eV": -0.021, "conduction_edge": {"shift_eV": 0.05, "weight_kept_percent": 90, "on_the_dopant_percent": 0.0}, "valence_edge": {"shift_eV": 0.07, "weight_kept_percent": 95, "on_the_dopant_percent": 0.1}, "next_valleys": [{"band": "conduction", "at": "L", "from_the_edge_when_undoped_eV": 0.255, "change_eV": 0.01}], "free_holes": {"with_the_dopant": {"fermi_level_below_the_valence_edge_eV": 0.145, "fermi_level_below_the_conduction_edge_eV": 2.26, "absorption_edge's_rise_eV": 0.244, "optical_mass_in_electron_masses": 0.564, "unscreened_plasma_energy_eV": 1.17}, "undoped_in_a_uniform_background": {"gap_change_eV": 0.003, "fermi_level_below_the_valence_edge_eV": 0.161, "absorption_edge's_rise_eV": 0.283, "optical_mass_in_electron_masses": 0.521, "unscreened_plasma_energy_eV": 1.21}, "undoped_with_rigid_bands": {"fermi_level_below_the_valence_edge_eV": 0.161, "absorption_edge's_rise_eV": 0.281, "optical_mass_in_electron_masses": 0.519, "unscreened_plasma_energy_eV": 1.22, "states_at_the_fermi_level_per_eV_cm3": 5.3e+21}}, "band_at_the_fermi_surface": {"slope_over_the_undoped_band's": 0.92, "at_each_pair_of_k_points": [0.93, 0.92, 0.92, 0.92], "with_only_the_seven_nearest_put_down_to_the_array": 0.9, "with_the_array's_own_slowing": 0.87, "weight_kept_percent": 89, "on_the_dopant_percent": 0.2, "on_the_replaced_atom_when_undoped_percent": 0.6}, "scattering_potential_for_holes_eV_ang3": 62.0}, "no_result": {"HSE06": "It wasn't run in this cell."}, "agreement": "The methods agree on the number of free carriers. At the undoped lattice the gap changes by no more than 0.01 eV in r²SCAN, and narrows in TASK and LAK. Against the rigid bands', the optical mass rises in r²SCAN, TASK and LAK."}, "run_times": ["PBEsol relaxation of a doped cell in VASP, 6 runs (64 atoms): 331 to 1,094 s each on 16 vCPUs (AMD EPYC, Intel Xeon).", "r²SCAN relaxation of a doped cell in VASP, 5 runs (64 atoms): 802 to 9,701 s each on 32 vCPUs (AMD EPYC, Intel Xeon).", "r²SCAN bands of the doped cell in VASP, 2 runs (64 atoms): 1,291 to 2,255 s each on 32 vCPUs (Intel Xeon).", "r²SCAN stress of the doped cell in VASP (64 atoms): 2,756 s on 32 vCPUs (Intel Xeon).", "r²SCAN stress of the undoped cell in VASP (64 atoms): 1,825 s on 32 vCPUs (Intel Xeon).", "r²SCAN bands of the undoped cell in VASP (64 atoms): 1,326 s on 32 vCPUs (AMD EPYC).", "r²SCAN bands of the undoped cell with carriers in a uniform background in VASP (64 atoms): 1,155 s on 32 vCPUs (AMD EPYC).", "TASK bands of the doped cell in VASP (64 atoms): 4,829 s on 32 vCPUs (AMD EPYC).", "TASK bands of the undoped cell in VASP (64 atoms): 1,248 s on 32 vCPUs (AMD EPYC).", "TASK bands of the undoped cell with carriers in a uniform background in VASP (64 atoms): 1,363 s on 32 vCPUs (AMD EPYC).", "LAK bands of the doped cell in VASP (64 atoms): 2,330 s on 32 vCPUs (AMD EPYC).", "LAK bands of the undoped cell in VASP (64 atoms): 1,181 s on 32 vCPUs (AMD EPYC).", "LAK bands of the undoped cell with carriers in a uniform background in VASP (64 atoms): 1,666 s on 32 vCPUs (AMD EPYC)."]}